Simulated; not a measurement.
{"formula": "Y3Ir2Si", "space_group": "Pnma", "property": "plasma frequency and Fermi velocity", "method": {"name": "r²SCAN", "program": "The DFT code and BoltzTraP2 26.3.1", "known_error": "In our tests on 28 metals, its plasma frequencies missed the measured ones by 13% in the median and were mostly too high, most of all in the magnets Fe and FeSn, at 1.7 and 2.6 times the measured."}, "notes": ["BoltzTraP2 interpolated the bands from 1224 irreducible k-points. The sums over the Fermi surface are at 300 K, without spin–orbit coupling. The plasma frequency is Drude's, unscreened. All electrons are taken to have one mean free path λ, which isn't calculated. Correlations that make electrons heavier are left out."], "values": {"plasma_frequency_eV": 2.53, "rms_fermi_velocity_1e5_m_per_s": 2.78, "resistivity_times_mean_free_path_1e-16_ohm_m2": 22.8, "lowest_plasma_frequency_eV": 1.84, "highest_plasma_frequency_eV": 3.35, "resistivity_times_mean_free_path_along_best_axis_1e-16_ohm_m2": 13.5, "resistivity_times_mean_free_path_along_worst_axis_1e-16_ohm_m2": 39.6}, "structure": {"cell": {"a": 11.443, "b": 3.914, "c": 12.031}, "sites": [["Y", "4c", 0.0599, 0.25, 0.1151], ["Y", "4c", 0.1947, 0.25, 0.8067], ["Y", "4c", 0.3731, 0.25, 0.0548], ["Ir", "4c", 0.303, 0.25, 0.4773], ["Ir", "4c", 0.4763, 0.25, 0.8135], ["Si", "4c", 0.1238, 0.25, 0.3602]], "relaxed_in": "r²SCAN", "starting_structure": "a calculated one from the Alexandria database"}, "ground_state": {"method": "r²SCAN", "program": "dft", "energy_above_hull_meV_per_atom": 85, "magnetic_order": "none"}, "notes_on_the_results": {"notes": ["The plasma frequency is 3.35 eV along b, 2.14 along c and 1.84 along a, with a root mean square of 2.53. On their own k-mesh, these sums have 0.71 states per eV and atom at the Fermi level.", "The resistivity times λ is 13.5 × 10⁻¹⁶ Ω m² along b, 31.3 along c and 39.6 along a, with a harmonic mean of 22.8."]}, "run_times": {"this_property": ["r²SCAN single point with band energies, 10 runs (24 atoms, 90 k-points): from 39 s (bands at 36 k-points) to 2.2 min (bands at 612 k-points) on 16 vCPUs (Intel Xeon), summing to 15 min.", "BoltzTraP2, band interpolation and Boltzmann transport, 5 runs (24 atoms, 18 bands): from 3 s (36 irreducible k-points) to 13 s (1,224 irreducible k-points) on 4 vCPUs (AMD EPYC), summing to 30 s.", "Together these used 4.1 vCPU-hours."]}}